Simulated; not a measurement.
{"material": "amorphous SiO₂/largely crystalline HfO₂ with an oxide layer of 75% Tm and 25% Po", "family": "dipole layers between amorphous silica and largely crystalline hafnia", "design": {"dopant": "Po", "codopant": "Tm", "share": 75}, "added_cations_1e14_per_cm2": {"Po": 1.81, "Tm": 5.44}, "method": "Learned potentials made this structure. NEP89 quenched the two films, and PET-MAD relaxed them, and then, with every mass set to 25 u, melted the middle of the stack at 5000 K, held it at 3200 K for 4.5 ps, cooled it to 1400 K in 9 ps and then to 100 K, and relaxed it. r²SCAN in our DFT code at 500 eV (PAW, Γ point, dipole correction) then relaxed it for up to 12 steps, towards 0.12 eV/Å. Atoms tagged 0 stayed where the potentials put them, and those tagged 2 moved as one body. The undoped stacks' and crystalline oxides' values were calculated beforehand in our DFT code, with the same PAW files. A threshold shift is the vacuum step of a blank, which is the same stack with a layer of HfO₂, less this stack's. The learned potential is poor for open 4f shells, so it melted Lu in place of Tm, and only the DFT relaxation tells the two apart. There Tm is trivalent, with its 4f electrons held in the core, so their levels are left out of the gap.", "check_against_measurements": "This method missed its check: for six elements, differences between mean shifts were 0.32 V off, where 0.25 was allowed and predicting no change gives 0.44. That supports a large change's direction, and not its size. The other quantities are unchecked. No measured shift was compared for Po. No measured shift was compared for Tm.", "limits": "There is no silicon channel, gate metal or fixed charge, and the layer was put at the interface by hand. The potentials have no explicit long-range electrostatics. PET-MAD's energies favour large dipoles more than r²SCAN's do, so it probably exaggerates differences between layers. The slab's free faces can set its gap. The melt's height is fixed by an assumed volume for each oxide, which the added thickness mostly repeats.", "note": "This is one small glass. Its step scatters from glass to glass by 0.6 to 1.2 V, depending on the layer, so only the mean of many is a prediction. A state's shares are as our DFT code divides it among the atoms, and another division would give other shares.", "caution": "Some of these results are doubtful; see the notes after them.", "zero_of_the_shifts": "The blank only adds HfO₂ to HfO₂, which should shift nothing, yet its vacuum step lies 0.26 ± 0.05 V from that of the stack with no layer, for an unknown cause. So the zero of these shifts is unsure by about that much, and those from the blank were mostly more negative than the measured ones.", "threshold_shift_of_all_cells_V": {"mean": -0.529, "standard_error": 0.073, "cells": 125, "mean_from_the_stack_with_no_layer": -0.262}, "r2SCAN": {"vacuum_step_hafnia_less_silica_eV": -1.325, "slab_gap_eV": 2.598, "highest_filled_state_shares": {"Si": 0.0, "O": 0.95, "Hf": 0.05, "Tm": 0.0, "Po": 0.0}, "lowest_empty_state_shares": {"Si": 0.02, "O": 0.46, "Hf": 0.01, "Tm": 0.01, "Po": 0.49}, "threshold_shift_V": -0.767, "largest_force_left_eV_per_angstrom": 0.527, "dopants": {"Po": {"effective_coordination_number": 3.8, "oxygen_bond_angstrom": 2.119, "share_of_its_oxygens_on_Si": 0.75, "share_of_its_oxygens_on_Hf": 0.38}, "Tm": {"effective_coordination_number": 5.23, "oxygen_bond_angstrom": 2.199, "share_of_its_oxygens_on_Si": 0.46, "share_of_its_oxygens_on_Hf": 0.71}}, "Si_O_Si_bridges": 38, "oxygens_on_one_Si": 21, "O_O_bonds": 0}, "structure_from_the_learned_potentials": {"cell_angstrom": [10.5, 10.5, 29.0], "elements": "Si O Si Si Si O O O O Si O O Si O O O O O Si O O Si O O Si Si O Si O Si O O O O Si O O Si O Si O O O Si Si O Si Si Si O Si O O O Si O O O O O O O O Si O O O O O Si O O O Hf Hf Hf Hf Hf Hf O Hf O Hf O O O O O Hf Hf O O O O Hf O O O Hf O O O O O Hf O O O O Hf Hf Hf Hf O O O O O O O O Hf O Hf O O O Hf O O O O Hf O O O O Hf O Hf O O Hf O O O Tm O Tm O Tm O Tm O Tm O Po O O Tm O O O Po O", "tags": "111101100011101111100011001001100010010001111001001111000110010000110111121221211111212122211222211112121211212212112211112112211122112222221222111111111111111111111", "positions_angstrom": [[5.927, 5.678, 14.578], [7.743, 2.319, 11.863], [4.398, 5.613, 11.62], [2.283, 7.357, 9.491], [8.864, 7.868, 6.307], [9.247, 3.788, 10.28], [1.363, 6.308, 10.343], [5.533, 2.681, 6.644], [7.373, 4.471, 6.004], [2.384, 2.802, 8.86], [2.506, 8.706, 10.378], [7.445, 5.256, 14.499], [8.633, 2.737, 18.909], [10.433, 10.126, 8.535], [4.605, 9.892, 10.375], [8.87, 1.251, 9.758], [3.998, 1.866, 17.509], [3.311, 1.677, 9.645], [8.106, 7.474, 9.384], [9.747, 3.645, 5.355], [7.304, 3.575, 8.448], [9.928, 2.061, 5.735], [3.897, 7.106, 11.42], [8.039, 7.921, 12.604], [4.35, 5.27, 8.764], [6.373, 3.944, 7.154], [9.444, 7.998, 10.121], [0.784, 9.171, 7.523], [3.167, 4.187, 8.645], [10.109, 4.678, 13.936], [3.12, 4.663, 11.97], [6.188, 0.344, 5.625], [8.029, 0.079, 7.471], [1.421, 7.861, 8.208], [9.109, 2.287, 10.981], [2.064, 2.247, 7.396], [4.922, 0.519, 7.978], [4.943, 1.646, 14.299], [10.311, 8.581, 6.386], [8.949, 4.845, 6.137], [3.718, 6.763, 8.843], [7.348, 10.295, 11.669], [5.183, 5.543, 13.081], [8.524, 4.497, 9.006], [4.642, 0.762, 9.548], [1.906, 10.106, 6.84], [2.13, 1.106, 6.263], [6.569, 1.222, 11.645], [5.07, 1.144, 6.478], [5.334, 5.141, 7.495], [3.936, 8.771, 11.402], [3.084, 9.47, 12.655], [5.881, 1.566, 10.221], [7.944, 5.879, 9.57], [7.746, 10.481, 5.865], [3.649, 1.097, 5.679], [9.071, 6.394, 5.632], [5.089, 5.076, 10.245], [5.411, 5.262, 18.115], [9.815, 1.931, 7.364], [0.899, 1.515, 5.264], [1.135, 4.242, 13.53], [9.45, 4.824, 7.694], [9.256, 0.728, 8.303], [8.181, 7.773, 7.792], [7.981, 8.925, 5.425], [0.142, 6.326, 18.015], [5.467, 1.29, 12.808], [8.751, 1.072, 5.148], [6.882, 8.746, 11.709], [6.872, 8.15, 10.18], [1.148, 3.056, 9.784], [7.452, 6.751, 18.036], [7.079, 9.186, 23.423], [3.591, 1.615, 19.524], [8.829, 6.601, 22.324], [5.327, 1.35, 22.322], [3.094, 4.646, 14.127], [5.327, 6.599, 22.325], [4.212, 3.524, 19.564], [6.894, 10.34, 19.511], [2.094, 4.424, 18.704], [8.181, 2.244, 15.459], [0.563, 8.734, 19.248], [1.826, 10.48, 23.793], [5.862, 8.89, 18.537], [0.082, 5.193, 21.845], [1.927, 6.454, 20.281], [0.078, 9.188, 23.424], [1.827, 6.6, 22.329], [0.074, 10.442, 21.84], [1.672, 1.223, 20.144], [8.664, 2.603, 17.309], [3.576, 10.437, 21.838], [0.078, 3.936, 23.426], [7.079, 2.463, 22.034], [1.825, 2.786, 23.849], [4.814, 4.903, 15.455], [5.446, 7.235, 17.396], [5.364, 6.462, 20.28], [8.897, 6.285, 20.113], [8.829, 8.037, 23.851], [6.684, 0.672, 17.746], [5.327, 10.478, 23.794], [4.896, 0.064, 17.105], [0.079, 7.718, 22.034], [0.147, 0.276, 17.54], [4.441, 0.288, 15.086], [8.826, 10.479, 23.798], [9.233, 7.711, 18.54], [8.829, 1.35, 22.323], [3.578, 9.186, 23.422], [6.986, 5.448, 19.577], [1.828, 8.04, 23.852], [1.273, 10.486, 14.305], [8.655, 9.342, 19.567], [7.08, 10.436, 21.838], [3.577, 7.712, 22.036], [1.542, 8.55, 16.305], [3.515, 10.255, 18.608], [3.471, 6.745, 18.027], [10.349, 9.815, 15.747], [0.077, 2.47, 22.031], [0.469, 5.141, 19.58], [4.231, 8.697, 16.536], [7.079, 7.713, 22.035], [8.825, 5.228, 23.796], [3.644, 5.431, 19.698], [10.049, 8.329, 14.183], [9.974, 3.475, 19.376], [5.328, 2.786, 23.848], [3.574, 5.185, 21.842], [0.001, 0.112, 19.484], [5.383, 1.056, 20.242], [7.075, 5.187, 21.84], [3.577, 2.463, 22.035], [5.326, 5.227, 23.798], [3.576, 3.934, 23.425], [8.829, 2.787, 23.851], [1.825, 1.352, 22.32], [2.267, 4.46, 15.963], [5.328, 8.037, 23.849], [7.078, 3.934, 23.424], [1.828, 5.229, 23.805], [3.771, 2.732, 14.218], [8.878, 0.484, 15.129], [2.419, 8.552, 18.252], [10.369, 1.998, 11.929], [1.312, 6.304, 16.143], [8.683, 1.323, 19.834], [1.028, 4.468, 11.281], [6.22, 2.19, 15.159], [3.911, 3.91, 17.176], [10.026, 5.73, 15.178], [3.078, 8.833, 14.721], [9.798, 5.582, 12.543], [1.309, 0.268, 12.284], [7.326, 3.555, 19.346], [9.125, 8.363, 16.623], [8.374, 7.172, 14.938], [9.296, 3.348, 14.285], [2.69, 6.71, 14.467], [5.428, 8.654, 12.369], [10.16, 7.779, 12.09], [6.094, 7.154, 15.372]]}, "structure_after_r2SCAN": {"cell_angstrom": [10.5, 10.5, 29.0], "elements": "Si O Si Si Si O O O O Si O O Si O O O O O Si O O Si O O Si Si O Si O Si O O O O Si O O Si O Si O O O Si Si O Si Si Si O Si O O O Si O O O O O O O O Si O O O O O Si O O O Hf Hf Hf Hf Hf Hf O Hf O Hf O O O O O Hf Hf O O O O Hf O O O Hf O O O O O Hf O O O O Hf Hf Hf Hf O O O O O O O O Hf O Hf O O O Hf O O O O Hf O O O O Hf O Hf O O Hf O O O Tm O Tm O Tm O Tm O Tm O Po O O Tm O O O Po O", "tags": "111101100011101111100011001001100010010001111001001111000110010000110111121221211111212122211222211112121211212212112211112112211122112222221222111111111111111111111", "positions_angstrom": [[5.834, 5.648, 14.539], [7.836, 2.222, 11.914], [4.385, 5.719, 11.561], [2.319, 7.428, 9.471], [8.864, 7.868, 6.307], [9.258, 3.768, 10.301], [1.344, 6.449, 10.334], [5.533, 2.681, 6.644], [7.373, 4.471, 6.004], [2.384, 2.802, 8.86], [2.55, 8.811, 10.274], [7.345, 5.161, 14.667], [8.331, 3.085, 18.64], [10.433, 10.126, 8.535], [4.644, 9.993, 10.392], [8.897, 1.249, 9.77], [3.638, 1.952, 17.317], [3.356, 1.743, 9.69], [8.029, 7.472, 9.373], [9.747, 3.645, 5.355], [7.304, 3.575, 8.448], [9.928, 2.061, 5.735], [3.826, 7.208, 11.435], [7.856, 7.822, 12.59], [4.35, 5.27, 8.764], [6.373, 3.944, 7.154], [9.314, 8.092, 10.146], [0.784, 9.171, 7.523], [3.167, 4.187, 8.645], [10.112, 4.838, 13.81], [3.092, 4.764, 11.858], [6.188, 0.344, 5.625], [8.029, 0.079, 7.471], [1.421, 7.861, 8.208], [9.194, 2.247, 11.004], [2.064, 2.247, 7.396], [4.922, 0.519, 7.978], [4.832, 1.68, 14.054], [10.311, 8.581, 6.386], [8.949, 4.845, 6.137], [3.718, 6.763, 8.843], [7.344, 10.223, 11.599], [5.197, 5.609, 12.997], [8.528, 4.483, 9.008], [4.691, 0.832, 9.53], [1.906, 10.106, 6.84], [2.13, 1.106, 6.263], [6.637, 1.185, 11.551], [5.07, 1.144, 6.478], [5.334, 5.141, 7.495], [3.854, 8.906, 11.362], [2.928, 9.737, 12.551], [5.991, 1.605, 10.128], [7.989, 5.872, 9.597], [7.746, 10.481, 5.865], [3.649, 1.097, 5.679], [9.071, 6.394, 5.632], [5.113, 5.14, 10.23], [5.082, 5.472, 17.972], [9.815, 1.931, 7.364], [0.899, 1.515, 5.264], [1.078, 4.321, 13.307], [9.45, 4.824, 7.694], [9.256, 0.728, 8.303], [8.181, 7.773, 7.792], [7.981, 8.925, 5.425], [-0.286, 6.702, 17.806], [5.432, 1.263, 12.619], [8.751, 1.072, 5.148], [6.751, 8.712, 11.683], [6.739, 8.069, 10.166], [1.137, 3.045, 9.766], [7.143, 7.004, 17.854], [6.741, 9.561, 23.199], [3.224, 1.725, 19.343], [8.491, 6.977, 22.1], [4.988, 1.725, 22.098], [2.984, 4.843, 13.988], [4.989, 6.974, 22.101], [3.58, 3.733, 19.281], [6.58, 10.695, 19.33], [1.644, 4.978, 18.263], [7.954, 2.603, 15.176], [0.153, 9.026, 19.14], [1.488, 10.856, 23.569], [5.613, 9.191, 18.335], [-0.256, 5.568, 21.621], [1.62, 6.836, 20.02], [-0.26, 9.564, 23.2], [1.489, 6.975, 22.105], [-0.264, 10.818, 21.616], [1.303, 1.524, 19.93], [8.378, 2.942, 17.041], [3.238, 10.813, 21.614], [-0.26, 4.312, 23.202], [6.741, 2.838, 21.81], [1.487, 3.162, 23.625], [4.67, 4.786, 15.259], [5.166, 7.462, 17.258], [4.997, 6.779, 20.022], [8.575, 6.63, 19.919], [8.491, 8.413, 23.627], [6.357, 1.001, 17.555], [4.989, 10.854, 23.57], [4.638, 0.213, 16.957], [-0.259, 8.094, 21.81], [-0.124, 0.498, 17.37], [4.321, 0.4, 14.906], [8.488, 10.854, 23.574], [8.842, 8.089, 18.364], [8.491, 1.726, 22.1], [3.24, 9.561, 23.198], [6.671, 5.747, 19.42], [1.489, 8.415, 23.628], [1.211, 10.769, 14.283], [8.308, 9.695, 19.42], [6.742, 10.811, 21.614], [3.239, 8.088, 21.812], [1.248, 8.673, 16.175], [3.22, 10.369, 18.474], [3.149, 6.985, 17.754], [10.074, 10.085, 15.603], [-0.261, 2.846, 21.807], [0.059, 5.553, 19.394], [4.05, 8.853, 16.3], [6.741, 8.088, 21.811], [8.487, 5.604, 23.572], [3.284, 5.7, 19.461], [9.829, 8.588, 14.028], [9.649, 3.857, 19.123], [4.99, 3.162, 23.624], [3.236, 5.561, 21.618], [-0.357, 0.422, 19.323], [5.072, 1.413, 20.025], [6.737, 5.562, 21.616], [3.239, 2.839, 21.811], [4.988, 5.603, 23.574], [3.238, 4.31, 23.202], [8.491, 3.162, 23.627], [1.487, 1.727, 22.096], [2.138, 4.394, 15.705], [4.99, 8.413, 23.625], [6.74, 4.31, 23.2], [1.489, 5.605, 23.581], [3.417, 2.524, 13.705], [8.672, 0.823, 14.966], [2.003, 8.738, 18.209], [10.487, 1.916, 11.916], [1.3, 6.249, 16.352], [8.363, 1.681, 19.567], [0.98, 4.599, 11.104], [5.968, 2.485, 14.869], [3.718, 3.986, 17.057], [10.059, 5.919, 15.016], [2.777, 8.915, 14.637], [9.757, 5.752, 12.416], [1.904, 1.181, 12.653], [7.01, 3.87, 19.098], [8.749, 8.707, 16.429], [8.254, 7.241, 14.905], [9.281, 3.523, 14.05], [2.539, 6.752, 14.422], [5.307, 8.756, 12.378], [9.978, 7.817, 12.06], [5.91, 7.131, 15.281]]}, "notes_on_the_results": {"known_limit": "Where our DFT code holds a lanthanide's 4f shell in the core, it uses pslibrary's PAW files with an added f projector. That projector was set by agreement with VASP, so a repeat in VASP isn't wholly independent. "}, "run_times": ["melt and quench of 2 cells with the learned potential PET-MAD, 64 runs (165 atoms): 2,279 to 7,648 s each on 4 vCPUs (AMD EPYC, Intel Xeon).", "r²SCAN relaxation in our DFT code, 127 runs (165 atoms): 363 to 1,879 s each on 16 vCPUs (AMD EPYC, Intel Xeon).", "HSE06 single point in our DFT code, 4 runs (165 atoms): 775 to 1,304 s each on 16 vCPUs (AMD EPYC, Intel Xeon)."]}